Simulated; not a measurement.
{"formula": "Rb2CaGeI6", "space_group": "Fm-3m", "property": "effective masses", "method": {"name": "r²SCAN+rVV10 without spin–orbit coupling or phonons, as the bare bands' conductivity masses, averaged over each edge's carriers at 300 K", "program": "The DFT code and BoltzTraP2 26.3.1", "known_error": "In our tests against HSE06 with spin–orbit coupling, r²SCAN's mean masses were 8% off for the electrons of 12 semiconductors and 13% off for the holes of nine, which were mostly too light."}, "notes": ["The distance to the next band is the least at one k-point, among the states within 0.1 eV of the edge.", "Spin–orbit coupling on its heavy atoms can change the masses markedly.", "The remaining notes are on the crystal's structure and ground state.", "The gap of a halide in r²SCAN+rVV10 is typically 25 to 35% too narrow, by our tests.", "With spin–orbit coupling a gap in r²SCAN+rVV10 is usually too narrow, so it needn't be nearer the real one than the gap without."], "caution": "Some of these results are doubtful; see the notes after them.", "values": {"electron_mass_mₑ": 0.37, "electron_density_of_states_mass_mₑ": 0.9, "effective_density_of_conduction_states_at_300_K_per_cm3": 2.1e+19, "conduction_bottom_at": "L", "distance_to_the_next_conduction_band_eV": 0.57, "hole_mass_mₑ": 2.1, "hole_density_of_states_mass_mₑ": 12, "effective_density_of_valence_states_at_300_K_per_cm3": 1e+21, "valence_top_at": "L", "distance_to_the_next_valence_band_eV": 0.0}, "structure": {"cell": {"a": 11.983}, "sites": [["Rb", "8c", 0.25, 0.25, 0.25], ["Ca", "4a", 0, 0, 0], ["Ge", "4b", 0.5, 0.5, 0.5], ["I", "24e", 0.2545, 0, 0]], "relaxed_in": "r²SCAN+rVV10", "starting_structure": "a calculated one from the Alexandria database"}, "ground_state": {"method": "r²SCAN+rVV10", "program": "dft", "energy_above_hull_meV_per_atom": 80, "magnetic_order": "none"}, "notes_on_the_results": {"notes": ["With spin–orbit coupling the valence top is at Γ, so the holes' masses may differ from these."]}, "run_times": {"this_property": ["r²SCAN+rVV10 single point with band energies (10 atoms, 3×3×3 k-mesh, bands at 10 k-points): 10 s on 4 vCPUs (Intel Xeon).", "r²SCAN+rVV10 single point with band energies, 5 runs (10 atoms, 3×3×3 k-mesh): from 14 s (bands at 263 k-points) to 33 s (bands at 320 k-points) on 16 vCPUs (Intel Xeon), summing to 1.9 min.", "BoltzTraP2, band interpolation and Boltzmann transport (10 atoms, 8 bands, 518 irreducible k-points): 10 s on 4 vCPUs (AMD EPYC).", "Together these used 32 vCPU-minutes."]}}